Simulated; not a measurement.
{"formula": "LiGaVO4", "space_group": "C2/m", "property": "refractive index and optical absorption", "method": {"name": "r²SCAN+U by independent particles, moved to HSE06's gap, without excitons, local fields, phonons or spin–orbit coupling", "program": "dft", "known_error": "We have no test on magnets, and in our tests on 54 other crystals with direct gaps over 1.2 eV, it missed the refractive index measured below the gap by 3% on average."}, "notes": ["The onsets share the error of HSE06's gap. In our tests on seven magnetic oxides of Ti or V, HSE06's gap was 0.9 to 2.2 eV wider than the measured one.", "The remaining notes are on the crystal's structure and ground state.", "r²SCAN+U can choose the wrong magnetic order, or give one to a crystal that really has none.", "A U can give moments to a compound with one d electron that really has none, as it does the metal SrVO₃, and VO₂, whose ions really pair."], "caution": "Some of these results are doubtful; see the notes after them.", "structure": {"cell": {"a": 10.131, "b": 5.852, "c": 5.85, "beta": 125.16}, "sites": [["Li", "4i", 0.3703, 0, 0.6167], ["Ga", "4e", 0.25, 0.25, 0], ["V", "2a", 0, 0, 0], ["V", "2c", 0, 0, 0.5], ["O", "4i", 0.2273, 0, 0.7455], ["O", "4i", 0.2378, 0, 0.2067], ["O", "8j", 0.0071, 0.2212, 0.7628]], "relaxed_in": "r²SCAN+U (U = 1 eV on V)", "starting_structure": "a calculated one from the Alexandria database"}, "values": {"refractive_index_at_long_wavelengths": 2.07, "electronic_permittivity": 4.3, "refractive_index_at_589_nm": 2.16, "refractive_index_at_589_nm_by_polarisation": {"along b": 2.04, "at 21° from a": 2.2, "at 14° from c": 2.24}, "birefringence_at_long_wavelengths": 0.156, "birefringence_at_589_nm": 0.191, "abbe_number": null, "onset_of_direct_absorption_at_1_per_μm_eV": 2.7, "onset_above_band_gap_eV": 0.12, "onset_of_direct_absorption_at_10_per_μm_eV": 3.23, "direct_absorption_at_589_nm_per_μm": 0, "efficiency_of_an_ideal_solar_cell_0.5_μm_thick_by_direct_absorption_percent": 7.1}, "ground_state": {"method": "r²SCAN+U", "program": "dft", "energy_above_hull_meV_per_atom": 74, "magnetic_order": "ferromagnetic", "kind_of_order_is_decided_in_this_method": false}, "notes_on_the_results": {"notes": ["Every transition is moved up by 1.48 eV, which makes the least direct gap 2.65 eV, as in HSE06. The band gap in HSE06 is 2.58 eV, and without phonons nothing is absorbed between the two.", "The transition across r²SCAN+U's least direct gap, at Γ, is forbidden or nearly so: its Kane energy 2|p|²/m is under 0.01 eV. No transition at that point up to 3.0 eV higher has a mean Kane energy of 1 eV.", "Some polarisation reaches 1 per μm at 2.67 eV, and at 2.76 eV all of them do, a spread of 0.10 eV. The first polarisation lies at 48° from c and the last at 13° from a, 90° apart.", "Up to 10 eV, the mean ε₂, smoothed by 0.1 eV, has peaks of 1.2 at 3.1 eV, 3.4 at 4.5 eV, 4.4 at 5.3 eV and 6.7 at 8.1 eV.", "The mean index rises by 0.1023 from 656 to 486 nm, for an Abbe number of 11.4, which doesn't count, since the crystal absorbs at or near those wavelengths.", "Sunlight (AM1.5G) offers 5.2 mA/cm² above the band gap of 2.58 eV, of which a film 500 nm thick on a mirror, with no reflection at its front, absorbs 3.4 by direct transitions. With only the radiative loss of a perfect absorber with that gap, a film's efficiency would be 7.1%. That is as uncertain as the absorption near the edge.", "The shift exceeds the gap that it corrects, so the strength of the absorption near the edge is uncertain. Where that absorption is strong, the index is uncertain too, even at long wavelengths. In a magnet one shift for all transitions is crude, and those within an ion's own shell, which colour many such crystals, are missing.", "The remaining notes are on the crystal's structure and ground state.", "The magnetic order is undecided, since the lowest states are too close to rank with confidence.", "The gap depends on the order: in r²SCAN+U and on the same k-points, another state, with opposed spins and no net moment, has a gap that is 0.30 eV wider."]}, "run_times": {"this_property": ["HSE06 single point with band energies (14 atoms, 48 k-points, bands at 3 k-points, spin-polarised): 2.0 min on 16 vCPUs (Intel Xeon).", "r²SCAN+U single point with independent-particle optics (14 atoms, 384 k-points, 99 bands, k·p interpolation between the k-points, spin-polarised): 60 s on 16 vCPUs (Intel Xeon).", "r²SCAN+U single point with independent-particle optics (14 atoms, 384 k-points, 1 k-point for the optics, 28 empty bands, spin-polarised): 55 s on 16 vCPUs (Intel Xeon).", "Together these used 63 vCPU-minutes."]}}